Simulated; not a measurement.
{"defect": "a dangling bond on Si, backed by two O and one Si", "passivant": "OH", "place": "0.9 Å into the amorphous SiO₂ from interface 1, Si(001) under SiO₂", "stack": "SiO₂ on Si(001) (model 2)", "series": ["one dangling bond's passivants (at H134, a dangling bond on Si, backed by two O and one Si) in a stack of SiO₂ on Si(001) (model 2), by the passivant", "OH on the dangling bonds in a stack of SiO₂ on Si(001) (model 2)"], "model": "The clean cell has 257 atoms and is 12.2 × 12.2 Å in the plane. It repeats 18 Å of Si and 12 Å of amorphous SiO₂, with no vacuum. In the plane the Si has r²SCAN's lattice constant (a = 5.444 Å). The film is one small, fully bonded network of about 2.2 g/cm³, which stands in for the glass. The channel's atoms with one, two and three bonds to O number 5, 4 and 3 at interface 1, and 3, 4 and 5 at interface 2. The cell is one of 48 networks that were annealed by switching bonds under a model of springs, with six H atoms on chosen sorts of site. The learned potential PET-MAD relaxed the lowest, and r²SCAN chose among eight for a low energy, a clean gap, a small field in the channel and a usual density. The cell was aged until 47 anneals and pushes with PET-MAD proposed nothing that r²SCAN put 0.01 eV lower. r²SCAN then relaxed its atoms and its period. A real interface has many local structures, and this is only one.", "method": "Plane-wave PAW DFT in our DFT code, with waves that fade out about a cutoff of 510 eV and end at 561, the one k-point (¼, ¼, ¼) and 0.01 eV of Gaussian smearing. The meta-GGA r²SCAN and the screened hybrid HSE06 each relaxed all the atoms, at a fixed lattice. The learned potential PET-MAD, which knows no charge, relaxed 11 starts of the bare defect and 50 with the passivant, and proposed their forms. Rough neutral single points, and then the relaxed states' orbitals, suggested which charges could be stable with the Fermi level between about -1.6 and 2.7 eV on HSE06's scale below. No charge past ±4 was tried, nor past ±2 in a cell that differs from the clean one only by an O atom or an added H. r²SCAN relaxed the likeliest forms, and any that were built by rule, with the charge +1, 0 or −1 when bare and 0 with the passivant. In each charge that the passivated one held, it also relaxed any new form among the lowest two that another learned potential found from those forms and 32 or more distortions. For the passivated defect that search had two rounds, whose starts and forms are counted together, repeats included. The second had more and other distortions, and handed up to twice as many forms to r²SCAN. HSE06 relaxed the lowest of them, and further starts. Each charge's lowest state was then solved again with a free spin and a search for lower electronic states. A charge counts only if it stays at the defect, and its periodic images are removed by this study's own solution of Komsa and Pasquarello's model for layered dielectrics. The single points are only of the charges that HSE06 holds. So small a cell can't show a shallow level. A layer's band edges are calculated apart, in the same functional on a k-mesh, and lined up by the potential at its inner atoms. They are the bulk material's, and lack a thin layer's confinement, though a monolayer's are those of the lone sheet. A crystal's have r²SCAN's shift from spin–orbit coupling, which nothing else has, and a glass's lie in the tails of its bands. No energy has vibrations or temperature.", "known_errors": "Against 10 measured activation energies of H₂'s reaction with dangling bonds and of the H's loss, with zero-point terms, HSE06 was 0.35 eV off on average (16% of their size). That missed our marks, but beat predicting no change between like cases. The others' mean misses were: HISS 0.36 eV (17%), r²SCAN 0.39 eV (18%). At the Si and Ge of a channel, its barriers counted from H₂ in the gas were on average 0.33 eV too low (21%), and its energies to free an H atom 0.48 eV too high (18%). Some of the measured barriers count from H₂ dissolved in the oxide, which could move that first error by 0.1 eV (6%) either way. Those are all in Si, SiGe, SiC or SiO₂, and no other material's, passivant's or step's energy was checked. r²SCAN's anharmonic X–H stretches were on average 2.6% from 12 measured ones, some of them on free surfaces. That failed our check, as it did no better between like cases than predicting no change. Against 10 measured levels of dangling bonds at Si and SiC under SiO₂, HSE06 was 0.58 eV off on average (28% of the gap). That failed our check, as it did no better between like cases than predicting no change. On Si its +1/0 levels were on average 0.31 eV too low (28%), and its 0/−1 levels 0.13 eV too high (12%). On SiC those of a C adatom over a second-layer C, which may not be the measured centre, were 2.01 eV too high (62%). Against 46 measured levels of main-group defects in bulk crystals, placed in the middle of such stacks' channels, HSE06 gave a value for 43, and was 0.13 eV off on average (7% of the gap). That missed our marks, but beat predicting no change between like cases. Against 24 measured levels of transition metals placed likewise, HSE06 was 0.18 eV off on average (13% of the gap). That passed our check. Against 9 measured levels in insulators, which are less surely assigned, HSE06 gave a value for 7, and was 0.54 eV off on average (8% of the insulator's calculated gap), mostly too low. That missed our marks, but beat predicting no change between like cases. Against 36 measured valence offsets at insulators, HSE06 was 0.73 eV off on average (36% of their size), mostly too low. That missed our marks, but beat predicting no change between like cases. HSE06's isotropic hyperfine couplings were a median of 22% from 9 measured ones. That missed our marks, but beat predicting no change between like cases. This stack's HSE06 barrier for holes from Si into amorphous SiO₂, as a mean over its interfaces, is 0.73 eV (16%) under the median of 4 laboratories' measurements. This stack's HSE06 barrier for electrons from the valence edge of Si into amorphous SiO₂, as a mean over its interfaces, is 0.51 eV (12%) under the median of 2 laboratories' measurements. A 4×4 k-mesh moved r²SCAN's formation energies of seven defects by up to 0.03 eV (about 1%) in a stack on Si that is 12 Å wide, and a Si vacancy's by 0.18 eV (about 5%) in one of 11 Å. The search for forms had one round unless the method says two, and it can miss a lower one, above all in a glass. After one round, a harder search put some charge over 0.1 eV lower in r²SCAN in 18 of 70 random defects, by 0.55 eV on average (19% of those formation energies) and up to 1.3. After two, a third round did so in 8 of 50 others, by 0.47 eV on average (23% of those formation energies) and up to 1.0. A state with fewer than two unpaired electrons had our DFT code's light search for lower electronic states, and its standard one lowered none of 180 such states. In 139 defects, VASP's r²SCAN levels on the same structures differed by 0.02 eV on average (0.8% of the first layer's HSE06 gap). In 73 cases drawn at random, a wider search from another seed found a passivated form over 0.1 eV lower in r²SCAN for 21, by up to 3.44 eV (74% of its binding energy). In 69 cases, VASP's r²SCAN binding energy on the same structures differed by 0.03 eV on average (0.5%).", "notes": ["The stack was built round an H atom at this site, so a larger passivant may have less room than one that was there as the insulator grew.", "In each charge the search preferred forms in which the passivant stays as a cap on that atom. One with other bonds can be lower.", "Where a charge has rebonded, that goes into its binding and reaction energies too.", "Bare: In HSE06's charge +1 every held start rebonded, so that the defect left the site at which it was made, or spread into the glass. A level to a charge that stayed includes that rearrangement, which needn't be undone when the carrier returns.", "Bare: In r²SCAN charge 0 lies 1.61 eV lower, by its relaxation alone, once the defect has moved to a site nearby, which isn't counted here.", "Bare: In r²SCAN charge −1 lies 1.92 eV lower, by its relaxation alone, once the defect has moved to a site nearby, which isn't counted here.", "Bare: The defect may have further levels in its own layer's wider gap, since a charge whose orbital lies in the bands of Si can't be kept on it here.", "Bare: At a level outside the gap of Si, one of the two charges would in time give its carrier to those bands. It stays at the defect here, since this thin cell's gap is wider or its own atoms hold it.", "With the passivant: No other charge was run, as no form had an orbital at the defect that could take one in that range. This cell can't show a shallow level.", "With the passivant: The defect may have further levels in its own layer's wider gap, since a charge whose orbital lies in the bands of Si can't be kept on it here."], "conventions": "Edges, levels and orbitals count from each functional's own valence edge of Si, where that layer comes nearest to the bare defect. A built-in field makes that edge vary with depth, which moves any energy that changes the charge. A binding energy is what it takes to remove the passivant, and a reaction energy is negative where passivation gives energy off. An energy at an edge or at mid-gap has the Fermi level there in Si, and each defect in its lowest held charge. Atoms keep their numbers in the clean stack, added ones follow those, and z runs across the layers. Each near atom is at its periodic image nearest the defect, so a bond may cross the cell's edge. An IAO charge is an atom's charge in our DFT code's intrinsic atomic orbitals.", "band_edges_eV": {"HSE06": {"Si": {"valence": 0.0, "conduction": 1.13}, "amorphous SiO₂": {"valence": -3.77, "conduction": 3.71}}, "HISS": {"Si": {"valence": 0.0, "conduction": 1.41}, "amorphous SiO₂": {"valence": -4.25, "conduction": 4.29}}, "TASK": {"Si": {"valence": 0.0, "conduction": 1.0}, "amorphous SiO₂": {"valence": -3.49, "conduction": 5.01}}, "r²SCAN": {"Si": {"valence": 0.0, "conduction": 0.76}, "amorphous SiO₂": {"valence": -3.16, "conduction": 3.2}}, "G₀W₀ from HSE06, in the bulk crystal, on HSE06's scale, with no like correction to the defect's levels": {"known_error": "G₀W₀'s edges aren't shown to be better than the hybrids'. It has no vertex terms or vibrations, its gap of Si is 1.41 eV, or 26% over the 1.12 measured at room temperature, and a start from r²SCAN made seven crystals' gaps 6 to 15% narrower.", "Si": {"valence": -0.55, "conduction": 0.86}}}, "binding_energy_eV": {"against a free OH radical": {"with both in charge 0": {"HSE06": 5.37, "HISS": 5.48, "r²SCAN": 5.48}, "at the valence edge": {"HSE06": 3.62, "HISS": 3.52, "r²SCAN": 3.95}, "at mid-gap": {"HSE06": 4.18, "HISS": 4.22, "r²SCAN": 4.33}, "at the conduction edge": {"HSE06": 4.75, "HISS": 4.92, "r²SCAN": 4.71}}}, "reaction_energy_at_mid-gap_eV": {"exchanging atoms with O₂ molecules and H₂ molecules": {"HSE06": -3.79, "HISS": -3.99, "r²SCAN": -3.88}, "from H₂O, giving off 1/2 H₂": {"HSE06": -1.18, "HISS": -1.23, "r²SCAN": -1.4}}, "effect on the gap of Si": {"bare, it has the charge +1 across the gap, as a fixed charge or an ionised donor; with the passivant, it is neutral across the gap": ["HSE06", "HISS", "r²SCAN"]}, "lowest_held_charges_as_the_Fermi_level_rises_through_that_gap": {"bare": {"HSE06": ["+1"], "HISS": ["+1"], "TASK": ["+1"], "r²SCAN": ["+1"]}, "passivated": {"HSE06": ["0"], "HISS": ["0"], "r²SCAN": ["0"]}}, "charge_transition_levels_eV": {"bare": {"+1/0, which are never the lowest together in HSE06": {"HSE06": 1.75, "HISS": 1.96, "TASK": 1.69, "r²SCAN": 1.53}, "+1/−1": {"HSE06": 1.53, "HISS": 1.82, "TASK": 1.45, "r²SCAN": 1.29}, "0/−1, which are never the lowest together in HSE06": {"HSE06": 1.31, "HISS": 1.68, "TASK": 1.21, "r²SCAN": 1.05}}, "passivated": "No deep level was found."}, "agreement_of_the_functionals": {"spread_of_the_binding_energy_at_mid-gap": "0.15 eV, or 4% of HSE06's binding energy", "all_give_the_reaction_with_the_elements_one_sign": true, "all_give_one_effect_on_the_gap": true}, "bare_at_mid-gap_in_HSE06": [{"charge": "+1", "net_spin_moment_mu_B": 0, "atoms": [{"atom": "Si133", "bonds_angstrom": {"O234": 1.628, "O215": 1.642, "O256": 1.655, "Si126": 2.421}, "bond_angles_degrees": [105.8, 108.0, 109.0, 109.1, 112.2, 112.7], "iao_charge": 1.48, "iao_charge_in_the_clean_stack": 1.17}, {"atom": "Si120", "bonds_angstrom": {"Si109": 2.289, "Si107": 2.32, "Si5": 2.333}, "bond_angles_degrees": [105.5, 121.0, 124.6], "iao_charge": 0.16, "iao_charge_in_the_clean_stack": 0.48}, {"atom": "O256", "bonds_angstrom": {"Si133": 1.655, "Si115": 1.688}, "bond_angles_degrees": [136.8], "iao_charge": -0.89, "iao_charge_in_the_clean_stack": -0.87}], "new_bonds_angstrom": {"Si133–O256": 1.66}, "broken_bonds_angstrom": {"Si120–O256": 3.2}, "largest_move_of_a_host_atom_angstrom": {"within 5 Å": 1.17, "beyond": 0.24}, "localised_orbitals": [{"eV": 0.29, "spin": "both", "filling": 0.0, "share_on_the_near_atoms": 0.5, "largest_shares": {"Si120": 0.41}}], "included_correction_for_periodic_images_eV": 0.01}], "passivated_in_HSE06": [{"charge": "0", "net_spin_moment_mu_B": 0, "atoms": [{"atom": "O258", "bonds_angstrom": {"H259": 0.964, "Si133": 1.625}, "bond_angles_degrees": [119.4], "iao_charge": -0.85}, {"atom": "H259", "bonds_angstrom": {"O258": 0.964}, "iao_charge": 0.4}, {"atom": "Si133", "bonds_angstrom": {"O258": 1.625, "O234": 1.633, "O215": 1.643, "Si126": 2.461}, "bond_angles_degrees": [101.1, 106.0, 109.1, 109.2, 114.4, 115.9], "iao_charge": 1.48, "iao_charge_in_the_clean_stack": 1.17}], "new_bonds_angstrom": {"Si133–O258": 1.63, "O258–H259": 0.96}, "largest_move_of_a_host_atom_angstrom": {"within 5 Å": 0.11, "beyond": 0.04}, "included_correction_for_periodic_images_eV": 0.0, "near_atoms_angstrom": {"O258": [-0.17, -0.06, 0.44], "H259": [0.0, 0.88, 0.52], "Si133": [0.17, -0.82, -0.96], "O215": [1.74, -1.32, -0.93], "O234": [-0.81, -2.12, -0.87], "O244": [-0.04, 2.57, -0.04], "Si126": [-0.35, 0.79, -2.75], "Si146": [-1.09, 2.47, -1.3], "O211": [2.79, 1.01, -1.11], "Si153": [3.14, -0.52, -0.78], "Si9": [-1.7, -2.81, 0.32], "O220": [-2.57, 2.25, -0.68], "O243": [-3.01, -1.89, 0.64], "O246": [-0.79, -3.19, 1.61], "Si140": [1.03, 3.54, 0.7], "O233": [-3.87, 0.57, 0.86], "O200": [2.54, 3.11, 0.32], "O197": [-2.56, 2.54, 1.93], "Si162": [-3.45, 2.11, 0.66], "H141": [0.85, 3.42, 2.15], "O256": [0.77, -2.51, -3.91]}}], "hydrogen's_vibrations_in_r²SCAN": {"charge": "0", "stretches_with_only_that_bond's_atoms_moving_per_cm": [{"bond": "O258–H259", "length_angstrom": 0.967, "with_H": {"harmonic": 3660, "anharmonic_fundamental": 3433}, "with_D": {"harmonic": 2665, "anharmonic_fundamental": 2544}}]}, "higher_forms_with_the_passivant": {"charge 0": {"r²SCAN": [{"eV_higher": 0.19, "net_spin_moment_mu_B": 0, "new_bonds_angstrom": {"Si133–O258": 1.64, "O258–H259": 0.96}}]}}, "binding_energy_in_a_second_code_eV": {"about": "r²SCAN single points on the same structures, against a free OH radical, with both cells in charge 0 and no correction for their images.", "VASP 6.6.1": 5.47, "our DFT code": 5.48}, "run_times": ["r²SCAN relaxation in our DFT code, 14 runs (256 to 258 atoms): 65 to 645 s each on 16 vCPUs (AMD EPYC, Intel Xeon).", "search of the defect's forms with the learned potential PET-MAD, 3 runs (256 to 258 atoms): 336 to 654 s each on 16 vCPUs (AMD EPYC).", "r²SCAN single point with a search for lower states in our DFT code, 5 runs (256 to 258 atoms): 108 to 255 s each on 16 vCPUs (AMD EPYC).", "r²SCAN rough single points on the proposed forms in our DFT code, 4 runs (256 to 258 atoms): 18 to 107 s each on 16 vCPUs (AMD EPYC, AMD EPYC 9755, Intel Xeon).", "r²SCAN relaxation in our DFT code (256 atoms): 20 s on one H200.", "HSE06 relaxation in our DFT code, 4 runs (256 to 257 atoms): 17 to 28 s each on one H200.", "HSE06 single point with a search for lower states in our DFT code, 3 runs (256 to 257 atoms): 31 to 37 s each on one H200.", "HSE06 single point with a search for lower states in our DFT code (256 atoms): 52 s on one H100.", "HISS single point with a search for lower states in our DFT code (256 atoms): 71 s on one H100.", "HISS single point with a search for lower states in our DFT code, 3 runs (256 to 257 atoms): 46 to 67 s each on one H200.", "TASK single point with a search for lower states in our DFT code, 4 runs (256 to 257 atoms): 122 to 213 s each on 16 vCPUs (AMD EPYC).", "relaxations with a learned potential, and not DFT, 2 runs (258 atoms): 8 to 13 s each on one shared H100.", "HSE06 relaxation in our DFT code (258 atoms): 280 s on 16 vCPUs (AMD EPYC).", "HSE06 single point with a search for lower states in our DFT code (258 atoms): 736 s on 32 vCPUs (AMD EPYC).", "HISS single point with a search for lower states in our DFT code (258 atoms): 754 s on 32 vCPUs (AMD EPYC).", "r²SCAN displacements of hydrogen in our DFT code (258 atoms): 666 s on 16 vCPUs (Intel Xeon)."]}